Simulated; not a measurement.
{"formula": "SrAcVO4", "space_group": "I4mm", "property": "relaxed structure and formation energy", "method": {"name": "r²SCAN+U (U = 1 eV on V)", "program": "dft", "known_error": "On oxides and halides with a U in our tests, it missed measured formation enthalpies by 0.03 eV per atom and volumes by 1% on average."}, "notes": ["A learned potential took the relaxation's first steps, and DFT finished it. No distortion of lower symmetry was looked for, except any that an order of spins or orbitals brings, so the crystal may be unstable against one.", "The values with spin–orbit coupling rest on a further run, with no atom moved and the spins started along c. All the others leave it out.", "The hull is built from a list of measured and predicted phases of these elements, in the same method. Most of those were relaxed by a learned potential and then loosely by DFT, which in a few left the potential's cell as it was.", "The energies of the metals with a U, and of O₂, F₂ and Cl₂, each have a shift that is fitted to measured formation enthalpies.", "A label such as O1 counts that element's sites, in the structure's order.", "The formation energy is relative to fcc Sr (ferromagnetic in r²SCAN, unlike the real metal; the moments lower that metal by about 8 meV per Sr atom), fcc Ac, V's fitted energy and O₂'s fitted energy.", "Actinium has no stable isotope, so this crystal is radioactive.", "Its gap is called direct or indirect in the zone of the magnetic cell, which is twice as large as the crystal's primitive cell and folds its bands.", "In our tests on oxides, the gap in r²SCAN with a U missed measured ones by 0.5 eV on average, and was about as often too wide as too narrow.", "r²SCAN+U can choose the wrong magnetic order, or give one to a crystal that really has none."], "caution": "Some of these results are doubtful; see the notes after them.", "structure": {"cell": {"a": 3.9, "c": 12.975}, "sites": [["Sr", "2a", 0, 0, 0], ["Ac", "2a", 0, 0, 0.2863], ["V", "2a", 0, 0, 0.6363], ["O", "2a", 0, 0, 0.4734], ["O", "2a", 0, 0, 0.8072], ["O", "4b", 0, 0.5, 0.1427]], "relaxed_in": "r²SCAN+U (U = 1 eV on V)", "before_relaxation": {"source": "a calculated one from the Alexandria database", "space_group": "I4mm", "cell": {"a": 3.962, "c": 13.014}, "sites": [["Sr", "2a", 0, 0, 0], ["Ac", "2a", 0, 0, 0.2868], ["V", "2a", 0, 0, 0.637], ["O", "2a", 0, 0, 0.4735], ["O", "2a", 0, 0, 0.8092], ["O", "4b", 0, 0.5, 0.146]]}}, "values": {"formation_energy_eV_per_atom": -3.203, "energy_above_hull_meV_per_atom": 0, "band_gap_eV": 0.8, "gap_is_direct": true, "least_direct_gap_eV": 0.8, "density_g_per_cm3": 7.23, "volume_Å3_per_atom": 14.1, "magnetic_order": "antiferromagnetic", "kind_of_order_is_decided_in_this_method": true, "net_moment_μB_per_formula_unit": 0.0, "formation_energy_with_spin_orbit_eV_per_atom": -3.201, "band_gap_with_spin_orbit_eV": 0.8, "dimensions_of_bonding": 3, "is_polar": true, "nearest_neighbours_Å": {"V–O": 1.95, "Ac–O": 2.43, "Sr–O": 2.5}, "neighbours": {"Sr": "9 O (1 at 2.50, 4 at 2.69 and 4 at 2.78 Å)", "Ac": "9 O (1 at 2.43, 4 at 2.70 and 4 at 2.77 Å)", "V": "6 O (4 at 1.95, 1 at 2.11 and 1 at 2.22 Å) [VO₆ octahedron, uneven bonds]", "O1": "1 V at 2.11 Å, 1 Ac at 2.43 Å and 4 Sr at 2.78 Å", "O2": "1 V at 2.22 Å, 1 Sr at 2.50 Å and 4 Ac at 2.77 Å", "O3": "2 V at 1.95 Å (175° apart), 2 Sr at 2.69 Å and 2 Ac at 2.70 Å"}, "shortest_distances_of_other_pairs_Å": {"Sr–V": 3.28, "Ac–V": 3.38, "Sr–Ac": 3.72, "Sr–Sr": 3.9, "Ac–Ac": 3.9, "V–V": 3.9}, "lowest_mixture_of_other_formulas": [{"formula": "AcVO3", "space_group": "Pnma", "share_of_atoms": 0.714, "formation_energy_eV_per_atom": -3.262, "structure_is_by_analogy": true}, {"formula": "SrO", "space_group": "Fm-3m", "share_of_atoms": 0.286, "formation_energy_eV_per_atom": -3.05, "structure_is_from": "the Materials Project"}], "energy_above_that_mixture_meV_per_atom": -2}, "notes_on_the_results": {"notes": ["Through its 9 O, Sr shares faces with 4 Sr, 1 Ac and 4 V, edges with 4 Ac, and corners with 4 Sr, 4 Ac and 1 V. Through its 9 O, Ac shares faces with 1 Sr, 4 Ac and 4 V, edges with 4 Sr, and corners with 4 Sr, 4 Ac and 1 V. Through its 6 O, V shares faces with 4 Sr and 4 Ac, and corners with 1 Sr, 1 Ac and 4 V (V–O–V 175°).", "Another structure of this formula, one built by analogy with a form of SrLaVO₄, in space group C2, lies 1 meV per atom below the crystal, which counts as a tie, and has nearly the same volume.", "Occupations of the d shells' natural orbitals, out of 1 for each spin, with U = 1 eV on V: V, majority 0.97 × 2, 0.28, 0.22, 0.15 and minority 0.23, 0.20, 0.12, 0.10 × 2.", "The electrons with a U may settle in several states, and this is the lowest that a search found in this cell."]}, "run_times": {"relaxation_and_ground_state": ["The learned potential PET-OMat, first guess at the structure, which DFT may not use (7 atoms): 7 s on 4 vCPUs (Intel Xeon).", "r²SCAN+U single point, 11 runs: from 8 s (7 atoms, 243 k-points, light settings) to 78 s (7 atoms, 972 k-points, spin-polarised) on 4 vCPUs, summing to 6.4 min.", "r²SCAN+U single point, 2 runs (14 atoms, spin-polarised): 12 s (144 k-points, light settings) and 39 s (200 k-points) on 16 vCPUs (Intel Xeon).", "r²SCAN+U search for the lowest filling of the orbitals, 2 runs (spin-polarised, light settings): 30 s (14 atoms, 3×3×3 k-mesh) and 41 s (7 atoms, 32 k-points) on 4 vCPUs (Intel Xeon).", "r²SCAN+U relaxation, 2 runs (spin-polarised): 43 s (7 atoms, 400 k-points, 8 steps) and 80 s (14 atoms, 120 k-points, 9 steps) on 16 vCPUs (Intel Xeon).", "r²SCAN+U single point with band energies, 2 runs (14 atoms, 200 k-points, spin-polarised): 46 s (bands at 8 k-points) and 55 s (bands at 127 k-points) on 16 vCPUs (Intel Xeon).", "r²SCAN+U single point with band energies (14 atoms, 64 k-points, bands at 9 k-points, spin-polarised): 59 s on 4 vCPUs (Intel Xeon).", "r²SCAN+U+SOC single point with band energies (14 atoms, 64 k-points, bands at 9 k-points): 51 s on 16 vCPUs (AMD EPYC).", "Together these used 2.0 vCPU-hours."]}}